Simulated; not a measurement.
{"formula": "Si3N4", "space_group": "P6_3/m", "property": "a dopant's or impurity's charge states, levels and formation energy", "of": {"defect": "Mn on Si's site"}, "series": ["Guests on Si's site in Si3N4 (P6_3/m)", "Mn on Si's site in different crystals"], "results": {"r²SCAN": {"method": {"name": "r²SCAN supercell at one k-point, searched from several starting structures in PBEsol, corrected for its size, and set against HSE06's band edges, with the energies of the states that are stable or nearly so from a larger supercell of 168 atoms", "program": "VASP 6.6.1 for the supercells and the alignment of the band edges, and our DFT code for the host's permittivities, gap in HSE06 and competing phases, with our own scripts for the search, the relaxations and the size correction", "known_error": "As it's run here, against 45 measured levels of 3d metals on a site (19 in Si or Ge), this method was 0.21 eV off on average, or 17% of the gap (101% at worst), and mostly too high, where guessing mid-gap is 24% off. Any that it didn't find in the gap (8) count as at its edge. That missed our pass mark, since it often mistook the change from one guest to another. As it's run here, 30 levels of 3d metals were 0.19 eV from measured ones on average, or 22% of their mean depth, and mostly too high. Any that it didn't find in the gap (1) count as at its edge. The tests of the method as it's run here weren't blind: the calculation, and our rules for which values count, were refined after results on those cases had been seen, though nothing was fitted to them. With earlier builds and no larger supercell, a blind test passed our mark on 28 levels of Ti to Cu, nearly all in tetrahedral semiconductors, whose depths were 0.18 eV from measured ones on average (21% of the mean depth), though both in gaps of over 3.5 eV were 0.8 eV too high. Formation energies were checked only for 8 interstitial 3d metals in Si, and were 0.43 eV (16%) from measured ones on average, and mostly too low.", "formation_energies": "They are VASP's, all lowered by 0.08 eV, which is our DFT code's difference from it on single points at a charge of −1, each with its own elements. That is because VASP's PAW files here are lighter."}, "values": {"host_band_gap_in_HSE06_eV": 5.77, "stable_charges": [1, 0, -1, -2], "further_charges_may_be_stable": true, "transition_levels": [{"charges": "+1/0", "above_valence_band_eV": 1.16, "below_conduction_band_eV": 4.61}, {"charges": "0/-1", "above_valence_band_eV": 2.05, "below_conduction_band_eV": 3.72}, {"charges": "-1/-2", "above_valence_band_eV": 3.29, "below_conduction_band_eV": 2.48}], "formation_energy_with_fermi_level_at_valence_band_top_eV": {"+2": 2.44, "+1": 1.67, "0": 2.82, "-1": 4.87, "-2": 8.15, "-3": 14.44}, "formation_energy_with_fermi_level_in_mid_gap_eV": 1.99, "growth_for_these_energies": {"favours_the_defect": "most", "chemical_potentials_from_elements_at_0_K_eV": {"Mn": -0.65, "Si": -1.6}, "in_equilibrium_with": ["N₂ gas at 1000 K and 1 bar", "solid MnSiN₂ from our own calculations"]}, "unpaired_electrons": {"+1": 2, "0": 3, "-1": 4, "-2": 5}, "capture_of_a_carrier": {"charge_before": -2, "captures": "hole", "zero_phonon_line_eV": 3.29, "relaxation_energy_eV": 0.73, "mean_phonon_energy_meV": 101, "huang_rhys_factor": 7.2, "classical_barrier_to_nonradiative_capture_eV": 2.24, "emission_peak_if_radiative_eV": 2.56, "emission_width_at_300_K_eV": 0.65}}, "bader_charges": {"method": "Bader's partition of r²SCAN's density in our DFT code, on VASP's structures and spins, in units of e. They are usually much smaller than formal charges.", "by_the_cell's_charge": {"+1": {"guest": 1.73, "atom_that_it_replaces": 3.22, "nearest_neighbours": [{"element": "N", "count": 4, "mean_charge": -1.88, "in_the_perfect_crystal": -2.41}]}, "0": {"guest": 1.69, "atom_that_it_replaces": 3.22, "nearest_neighbours": [{"element": "N", "count": 4, "mean_charge": -2.05, "in_the_perfect_crystal": -2.41}]}, "−1": {"guest": 1.58, "atom_that_it_replaces": 3.22, "nearest_neighbours": [{"element": "N", "count": 4, "mean_charge": -2.19, "in_the_perfect_crystal": -2.41}]}, "−2": {"guest": 1.36, "atom_that_it_replaces": 3.22, "nearest_neighbours": [{"element": "N", "count": 4, "mean_charge": -2.32, "in_the_perfect_crystal": -2.41}]}}}, "second_code": {"method": "Our DFT code repeated the stable states in r²SCAN as single points on VASP's structures and spins, with its own PAW files and its own energies of the elements. It then searched each for a lower electronic state, with the spin free and the atoms held. The structures, the band edges, any change in a larger supercell and any hydrogen-like estimate are taken from the first calculation, so those aren't checked.", "levels_above_valence_band": {"(+1/0)": {"VASP_eV": 1.16, "dft_eV": 1.18, "difference_as_percent_of_the_gap": 0.4}, "(0/−1)": {"VASP_eV": 2.05, "dft_eV": 2.07, "difference_as_percent_of_the_gap": 0.3}, "(−1/−2)": {"VASP_eV": 3.29, "dft_eV": 3.3, "difference_as_percent_of_the_gap": 0.2}}, "formation_energy_from_the_elements_in_mid_gap": {"VASP_eV": 3.01, "dft_eV": 2.94, "difference_as_percent": -2.5}, "search_by_charge": {"+1": "It found no state more than 0.05 eV lower.", "0": "It found no state more than 0.05 eV lower.", "−1": "It found no state more than 0.05 eV lower.", "−2": "It found no state more than 0.05 eV lower."}}}, "HSE06": {"method": {"name": "HSE06 supercell at one k-point, with the atoms relaxed from where r²SCAN left them after a search in PBEsol, and also from where the other hybrid did, and corrected for its size, with r²SCAN's changes of energy in a larger supercell of 168 atoms", "program": "Our DFT code, after the semilocal runs in VASP 6.6.1, with our own scripts for the search, the relaxations and the size correction", "known_error": "As it's run here, against 45 measured levels of 3d metals on a site (19 in Si or Ge), this method was 0.18 eV off on average, or 16% of the gap (101% at worst), where guessing mid-gap is 24% off. Any that it didn't find in the gap (7) count as at its edge. That missed our pass mark, since it often mistook the change from one guest to another. As it's run here, 30 levels of 3d metals were 0.18 eV from measured ones on average, or 21% of their mean depth. Any that it didn't find in the gap (5) count as at its edge. The tests of the method as it's run here weren't blind: the calculation, and our rules for which values count, were refined after results on those cases had been seen, though nothing was fitted to them."}, "values": {"host_band_gap_eV": 5.77, "stable_charges": [1, 0, -1, -2], "transition_levels": [{"charges": "+1/0", "above_valence_band_eV": 0.62, "below_conduction_band_eV": 5.14}, {"charges": "0/-1", "above_valence_band_eV": 1.5, "below_conduction_band_eV": 4.27}, {"charges": "-1/-2", "above_valence_band_eV": 2.89, "below_conduction_band_eV": 2.88}], "capture_of_a_carrier": {"charge_before": -2, "captures": "hole", "zero_phonon_line_eV": 2.89, "relaxation_energy_eV": 0.79, "mean_phonon_energy_meV": 103, "huang_rhys_factor": 7.7, "classical_barrier_to_nonradiative_capture_eV": 1.38, "emission_peak_if_radiative_eV": 2.09, "emission_width_at_300_K_eV": 0.69}}}, "DD-RSH-CAM": {"method": {"name": "DD-RSH-CAM supercell at one k-point, with the atoms relaxed from where r²SCAN left them after a search in PBEsol, and also from where the other hybrid did, and corrected for its size, with r²SCAN's changes of energy in a larger supercell of 168 atoms", "program": "Our DFT code, after the semilocal runs in VASP 6.6.1, with our own scripts for the search, the relaxations and the size correction", "known_error": "As it's run here, against 42 measured levels of 3d metals on a site (19 in Si or Ge), this method was 0.23 eV off on average, or 19% of the gap (89% at worst), where guessing mid-gap is 24% off. Any that it didn't find in the gap (7) count as at its edge. That missed our pass mark, since it often mistook the change from one guest to another. It gave no value for 3 more. As it's run here, 27 levels of 3d metals were 0.44 eV from measured ones on average, or 51% of their mean depth. We count that as a miss. Any that it didn't find in the gap (7) count as at its edge. It gave no value for 3 more, which may be the harder ones. The tests of the method as it's run here weren't blind: the calculation, and our rules for which values count, were refined after results on those cases had been seen, though nothing was fitted to them."}, "values": {"host_band_gap_eV": 6.87, "stable_charges": [1, 0, -1, -2], "further_charges_may_be_stable": true, "transition_levels": [{"charges": "+1/0", "above_valence_band_eV": 0.72, "below_conduction_band_eV": 6.15}, {"charges": "0/-1", "above_valence_band_eV": 1.32, "below_conduction_band_eV": 5.56}, {"charges": "-1/-2", "above_valence_band_eV": 3.01, "below_conduction_band_eV": 3.86}], "capture_of_a_carrier": {"charge_before": -1, "captures": "electron", "zero_phonon_line_eV": 3.86, "relaxation_energy_eV": 0.9, "mean_phonon_energy_meV": 111, "huang_rhys_factor": 8.1, "classical_barrier_to_nonradiative_capture_eV": 2.45, "emission_peak_if_radiative_eV": 2.96, "emission_width_at_300_K_eV": 0.75}}}}, "agreement": "The functionals r²SCAN, HSE06 and DD-RSH-CAM agree that this defect can turn positive (a donor level) or negative (an acceptor level), and that it is stable at a charge of +1, 0, −1 and −2. A level counts here however deep it is, and needn't dope the crystal. Further charges may be stable in r²SCAN and DD-RSH-CAM. Of the levels that can be compared, (0/−1) differs most: r²SCAN, HSE06 and DD-RSH-CAM put it 36%, 26% and 19% of the way up their gaps, and differ by 17% of the gap. These results aren't independent: the hybrids start from r²SCAN's structures and spins, or from each other's, and try no other charge, and r²SCAN takes HSE06's band edges. At a charge of +3 their spins differ, with a net moment of 0 μB in r²SCAN, 0 μB in HSE06 and 2 μB in DD-RSH-CAM.", "formation_energy_from_the_elements_in_mid_gap": {"about": "The guest comes from its element at 0 K, and any atom that it replaces returns to its own, so no compound limits their chemical potentials. The Fermi level is in the middle of HSE06's gap, and each method has its own lowest charge there. The elements have r²SCAN's structures and magnetic orders in each method, but for weak moments and moves worth under 0.05 eV, and any change that r²SCAN found in a larger supercell is added in each. Unless it's noted otherwise, the r²SCAN and rev-vdW-DF2 values are VASP's, shifted by our DFT code's difference from it on single points in r²SCAN. The HSE06 value comes from the same code and supercells as its levels, with no dispersion forces. The rev-vdW-DF2 value comes from single points in VASP on r²SCAN's structures and spins, at each charge within 0.5 eV of the lowest in r²SCAN. HSE06's and rev-vdW-DF2's formation energies haven't been checked against measurements. HSE06's value rests on elemental Mn, and a hybrid is poorly suited to a magnetic metal.", "r²SCAN": {"program": "VASP, shifted towards our DFT code", "charge": -1, "energy_eV": 2.94}, "HSE06": {"program": "our DFT code", "charge": -1, "energy_eV": 2.68, "by_charge_with_fermi_level_at_valence_band_top_eV": {"+1": 3.44, "0": 4.07, "−1": 5.57, "−2": 8.45}}, "rev-vdW-DF2": {"program": "VASP, shifted towards our DFT code", "charge": -1, "energy_eV": 3.28}, "agreement": {"on_the_sign": "they agree", "spread_eV": 0.6, "spread_as_percent_of_the_mean_size": 20}}, "explaining_quantities": {"about": "These are for the first supercell, and the charges that came out stable, except those whose energy is only an estimate. Each functional relaxes from the last one's structure, and stops once it's predicted to gain under 8 meV more (16 in r²SCAN, after its first step), so distances may be a few hundredths of an Å off its own minimum, or still the last one's. One k-point can split bonds that should be equal, by as much as 6% for a soft centre in a narrow gap, and so a splitting of that size doesn't show a real distortion. A guest's move off its site may be false too. Orbitals are Kohn–Sham ones at the supercell's one k-point, which misses the band edges, and count from that functional's own valence-band top with no correction for the cell's charge, so they aren't transition levels. The nearest atoms needn't all be bonded.", "host_band_edges_on_r²SCAN's_structure_with_the_mean_potentials_aligned": {"r²SCAN": {"valence_band_top_eV": 0.0, "conduction_band_bottom_eV": 4.98}, "HSE06": {"valence_band_top_eV": -0.69, "conduction_band_bottom_eV": 5.08}}, "host_static_permittivity_in_r²SCAN_principal_values": [7.8, 7.8, 7.8], "r²SCAN": {"moments_and_shares": "within VASP's atomic spheres", "nearest_atoms_of_the_replaced_atom_Å": {"N": [1.73, 1.73, 1.74, 1.74]}, "by_charge": {"+1": {"nearest_atoms_Å": {"N": [1.76, 1.78, 1.79, 1.79]}, "guest_off_its_site_Å": 0.04, "largest_move_of_a_host_atom_Å": 0.07, "the_cell's_moment_μB": 2, "moment_on_the_guest_μB": 1.85, "highest_filled_orbital": {"eV": -0.25, "percent_on_the_guest": 14}, "lowest_empty_orbital": {"eV": 0.93, "percent_on_the_guest": 60}}, "0": {"nearest_atoms_Å": {"N": [1.81, 1.84, 1.85, 1.85]}, "guest_off_its_site_Å": 0.08, "largest_move_of_a_host_atom_Å": 0.16, "the_cell's_moment_μB": 3, "moment_on_the_guest_μB": 2.64, "highest_filled_orbital": {"eV": 0.54, "percent_on_the_guest": 51}, "lowest_empty_orbital": {"eV": 1.33, "percent_on_the_guest": 66}}, "-1": {"nearest_atoms_Å": {"N": [1.86, 1.89, 1.93, 1.93]}, "guest_off_its_site_Å": 0.03, "largest_move_of_a_host_atom_Å": 0.2, "the_cell's_moment_μB": 4, "moment_on_the_guest_μB": 3.48, "highest_filled_orbital": {"eV": 1.12, "percent_on_the_guest": 64}, "lowest_empty_orbital": {"eV": 1.91, "percent_on_the_guest": 68}}, "-2": {"nearest_atoms_Å": {"N": [1.97, 1.97, 1.98, 1.98]}, "guest_off_its_site_Å": 0.08, "largest_move_of_a_host_atom_Å": 0.27, "the_cell's_moment_μB": 5, "moment_on_the_guest_μB": 4.24, "highest_filled_orbital": {"eV": 2.13, "percent_on_the_guest": 72}, "lowest_empty_orbital": {"eV": 5.13, "percent_on_the_guest": 66}}}}, "HSE06": {"moments_and_shares": "Hirshfeld's and Voronoi's, in our DFT code", "nearest_atoms_of_the_replaced_atom_Å": {"N": [1.73, 1.73, 1.74, 1.74]}, "by_charge": {"+1": {"nearest_atoms_Å": {"N": [1.73, 1.77, 1.78, 1.78]}, "guest_off_its_site_Å": 0.05, "largest_move_of_a_host_atom_Å": 0.07, "the_cell's_moment_μB": 2, "moment_on_the_guest_μB": 1.91, "highest_filled_orbital": {"eV": -0.32, "percent_on_the_guest": 2}, "lowest_empty_orbital": {"eV": 1.81, "percent_on_the_guest": 43}}, "0": {"nearest_atoms_Å": {"N": [1.8, 1.82, 1.84, 1.84]}, "guest_off_its_site_Å": 0.07, "largest_move_of_a_host_atom_Å": 0.15, "the_cell's_moment_μB": 3, "moment_on_the_guest_μB": 2.68, "highest_filled_orbital": {"eV": 0.14, "percent_on_the_guest": 22}, "lowest_empty_orbital": {"eV": 2.29, "percent_on_the_guest": 52}}, "-1": {"nearest_atoms_Å": {"N": [1.84, 1.88, 1.93, 1.93]}, "guest_off_its_site_Å": 0.04, "largest_move_of_a_host_atom_Å": 0.21, "the_cell's_moment_μB": 4, "moment_on_the_guest_μB": 3.5, "highest_filled_orbital": {"eV": 0.55, "percent_on_the_guest": 34}, "lowest_empty_orbital": {"eV": 3.0, "percent_on_the_guest": 55}}, "-2": {"nearest_atoms_Å": {"N": [1.97, 1.97, 1.98, 1.98]}, "guest_off_its_site_Å": 0.08, "largest_move_of_a_host_atom_Å": 0.28, "the_cell's_moment_μB": 5, "moment_on_the_guest_μB": 4.31, "highest_filled_orbital": {"eV": 1.64, "percent_on_the_guest": 49}, "lowest_empty_orbital": {"eV": 6.11, "percent_on_the_guest": 9}}}}, "DD-RSH-CAM": {"moments_and_shares": "Hirshfeld's and Voronoi's, in our DFT code", "nearest_atoms_of_the_replaced_atom_Å": {"N": [1.73, 1.74, 1.74, 1.74]}, "by_charge": {"+3": {"is_settled": false, "nearest_atoms_Å": {"N": [1.8, 1.83, 1.84, 1.85]}, "guest_off_its_site_Å": 0.09, "largest_move_of_a_host_atom_Å": 0.15, "the_cell's_moment_μB": 2, "moment_on_the_guest_μB": 3.08, "highest_filled_orbital": {"eV": -0.14, "percent_on_the_guest": 1}, "lowest_empty_orbital": {"eV": 2.42, "percent_on_the_guest": 1}}, "+2": {"is_settled": false, "nearest_atoms_Å": {"N": [1.81, 1.84, 1.84, 1.84]}, "guest_off_its_site_Å": 0.07, "largest_move_of_a_host_atom_Å": 0.15, "the_cell's_moment_μB": 1, "moment_on_the_guest_μB": 3.13, "highest_filled_orbital": {"eV": -0.23, "percent_on_the_guest": 1}, "lowest_empty_orbital": {"eV": 2.37, "percent_on_the_guest": 1}}, "+1": {"nearest_atoms_Å": {"N": [1.81, 1.84, 1.84, 1.84]}, "guest_off_its_site_Å": 0.07, "largest_move_of_a_host_atom_Å": 0.15, "the_cell's_moment_μB": 2, "moment_on_the_guest_μB": 3.15, "highest_filled_orbital": {"eV": -0.33, "percent_on_the_guest": 1}, "lowest_empty_orbital": {"eV": 2.42, "percent_on_the_guest": 36}}, "0": {"nearest_atoms_Å": {"N": [1.81, 1.84, 1.85, 1.85]}, "guest_off_its_site_Å": 0.07, "largest_move_of_a_host_atom_Å": 0.16, "the_cell's_moment_μB": 3, "moment_on_the_guest_μB": 3.12, "highest_filled_orbital": {"eV": -0.17, "percent_on_the_guest": 4}, "lowest_empty_orbital": {"eV": 2.99, "percent_on_the_guest": 46}}, "-1": {"nearest_atoms_Å": {"N": [1.85, 1.9, 1.94, 1.94]}, "guest_off_its_site_Å": 0.04, "largest_move_of_a_host_atom_Å": 0.22, "the_cell's_moment_μB": 4, "moment_on_the_guest_μB": 3.69, "highest_filled_orbital": {"eV": 0.06, "percent_on_the_guest": 9}, "lowest_empty_orbital": {"eV": 4.13, "percent_on_the_guest": 56}}, "-2": {"nearest_atoms_Å": {"N": [1.99, 1.99, 2.0, 2.0]}, "guest_off_its_site_Å": 0.08, "largest_move_of_a_host_atom_Å": 0.3, "the_cell's_moment_μB": 5, "moment_on_the_guest_μB": 4.47, "highest_filled_orbital": {"eV": 0.96, "percent_on_the_guest": 33}, "lowest_empty_orbital": {"eV": 7.27, "percent_on_the_guest": 2}}}}}, "structure": {"host": {"relaxed_in": "r²SCAN", "relaxed_by": "our DFT code", "cell": {"a": 7.606, "c": 2.906}, "sites": [["Si", "6h", 0.1754, 0.406, 0.25], ["N", "2c", "1/3", "2/3", 0.25], ["N", "6h", 0.3303, 0.2991, 0.25]], "starting_structure": "a measured one from the Crystallography Open Database"}, "defect_in_r²SCAN": {"supercell_vectors_Å": [[3.803, -6.587, 5.812], [-7.606, 0.0, 5.812], [-3.803, -6.587, -5.812]], "the_16_nearest_atoms_from_the_guest_by_charge_Å": {"+1": [["N", 0.25, 1.74, 0.0], ["N", 1.63, -0.71, 0.0], ["N", -0.79, -0.55, 1.51], ["N", -0.79, -0.55, -1.51], ["Si", 0.04, -0.01, 2.94], ["Si", 0.04, -0.01, -2.95], ["Si", -1.2, 2.77, 0.0], ["N", -2.53, 1.69, 0.0], ["Si", 1.89, 2.4, 0.0], ["Si", -2.22, -1.57, -1.46], ["Si", -2.22, -1.57, 1.46], ["Si", 2.46, -1.18, -1.49], ["Si", 2.46, -1.18, 1.49], ["N", -2.15, -2.5, 0.0], ["N", 0.24, 1.7, 2.89], ["N", 0.24, 1.7, -2.9]], "0": [["N", 1.68, -0.69, 0.0], ["N", 0.28, 1.82, 0.0], ["N", -0.78, -0.48, -1.61], ["N", -0.78, -0.48, 1.61], ["Si", 0.08, 0.05, -2.97], ["Si", 0.07, 0.04, 2.97], ["Si", -2.15, -1.5, -1.48], ["Si", -2.16, -1.5, 1.48], ["Si", -1.13, 2.81, 0.0], ["N", -2.5, 1.75, 0.0], ["Si", 1.88, 2.43, 0.0], ["Si", 2.49, -1.12, 1.48], ["Si", 2.49, -1.13, -1.48], ["N", -2.09, -2.42, 0.0], ["N", 0.28, 1.75, 2.93], ["N", 0.28, 1.76, -2.93]], "-1": [["N", 0.26, 1.84, 0.0], ["N", 1.75, -0.7, 0.0], ["N", -0.88, -0.56, 1.62], ["N", -0.89, -0.54, -1.62], ["Si", 0.01, -0.04, 2.93], ["Si", 0.01, -0.02, -2.93], ["Si", -1.15, 2.77, 0.0], ["Si", 1.85, 2.41, 0.0], ["N", -2.54, 1.72, 0.0], ["Si", -2.23, -1.55, 1.48], ["Si", -2.22, -1.54, -1.49], ["Si", 2.48, -1.15, 1.46], ["Si", 2.48, -1.15, -1.46], ["N", -2.19, -2.48, -0.01], ["N", 0.23, 1.69, 2.92], ["N", 0.23, 1.7, -2.92]], "-2": [["N", -0.87, -0.55, 1.68], ["N", -0.88, -0.52, -1.68], ["N", 1.84, -0.73, 0.0], ["N", 0.3, 1.96, 0.01], ["Si", 0.06, 0.01, -2.92], ["Si", 0.06, -0.02, 2.93], ["Si", -1.1, 2.82, 0.0], ["Si", -2.18, -1.52, 1.49], ["Si", -2.18, -1.52, -1.5], ["N", -2.51, 1.78, 0.0], ["Si", 1.87, 2.46, 0.0], ["Si", 2.53, -1.14, 1.44], ["Si", 2.53, -1.14, -1.45], ["N", -2.15, -2.45, -0.01], ["N", 0.29, 1.73, -2.92], ["N", 0.26, 1.71, 2.93]]}}}, "notes": {"on all the methods": ["Charges from +3 to −3 were calculated, in a supercell of 84 atoms whose images lie 9.6 Å apart. There, at one mean-value k-point, away from Γ, VASP relaxed 76 defect structures with PBEsol, and then, with r²SCAN, the best at each charge that the defect held. A relaxation stops, often at its first step in the second functional, once it is predicted to gain under 4 meV more in the first or 8 meV in the second (16 after its first step), and that gain is counted. One that runs out of steps may have up to 50 meV left. The size correction (after Kumagai and Oba) uses a static permittivity of 7.7 to 7.8 by axis. Of the structures in PBEsol, 24 began from random distortions, at charges of +1, 0, −1 and −2. Where PBEsol left other forms near the best there, the lowest few were relaxed in r²SCAN too. Last, four in PBEsol began from the best structure of a nearby charge, which led to a lower state at a charge of −3. That stage, with its finds carried to nearby charges, lowered the first supercell's own state by 0.10 eV at −3.", "Only the nearest neighbours are listed, so longer bonds may be left out.", "Every value leaves out spin–orbit coupling, which in r²SCAN hardly changes the host's gap.", "The host was relaxed with its symmetry kept. On a coarser k-mesh that both codes took, VASP's gap with the supercell's PAW files differs from our DFT code's in HSE06 by −0.003 eV (−0.1%), and in DD-RSH-CAM by +0.005 eV (+0.1%).", "DD-RSH-CAM's share of exact exchange comes from the electronic permittivity in r²SCAN, and wasn't made self-consistent. Fitted to the screening in the random-phase approximation on r²SCAN's bands, its inverse range is 1.46 Å⁻¹.", "The search can still miss a lower structure. In 91 settled defects of a random sample, twelve further random starting structures at each charge that they held lowered the least energy at some Fermi level by over 0.1 eV in 11, in r²SCAN's first supercell. The median of those falls was 0.4 eV (17% of the gap), and the largest 1.9 eV. Counting unstable charges too, 27 of 424 states fell by over 0.1 eV. This record's values include no such further random structures.", "At a charge of −3, the search's last stage replaced its earlier state, for a gain of under 0.5 eV. That earlier state could still be the lower in a larger supercell or a hybrid.", "To scale any error here, 0.1 eV is 1.7% of this crystal's gap in HSE06. The tests and other runs of ours that the methods' notes cite mostly used earlier builds of the programs."], "on r²SCAN": ["Aligned by the mean electrostatic potential, HSE06's valence-band top lies 0.69 eV below r²SCAN's, and its conduction-band bottom 0.10 eV above r²SCAN's, whose gap is 4.98 eV with the supercell's settings. Unless it is said below, a deep level stays put while those edges move, so its depth changes by that edge's shift.", "With r²SCAN, VASP also relaxed the states that are stable or nearly so in a larger supercell, of 168 atoms whose images lie 13.2 Å apart, and corrected them likewise. That changed their energies by 0.00 eV at +1, −0.01 eV at 0, −0.01 eV at −1 and −0.01 eV at −2. The results include those changes, while the structures and the relaxation that follows a capture are the first cell's. Any other charge takes the change of the nearest one that was repeated. Counting from the valence-band top, the first cell alone gave (+1/0) at 1.16 eV; (0/−1) at 2.05 eV; (−1/−2) at 3.28 eV.", "At a charge of +1, with two unpaired electrons and 90% of the atoms' spin on one Mn, it has 4 N at 1.76 to 1.79 Å, where Si had 4 N at 1.73 Å. At a charge of 0, with three unpaired electrons and 93% of the atoms' spin on one Mn, it has 4 N at 1.81 to 1.85 Å, where Si had 4 N at 1.73 Å. At a charge of −1, with four unpaired electrons and 94% of the atoms' spin on one Mn, it has 4 N at 1.86 to 1.93 Å, where Si had 4 N at 1.73 Å. At a charge of −2, with five unpaired electrons and 95% of the atoms' spin on one Mn, it has 4 N at 1.97 Å, where Si had 4 N at 1.73 Å.", "At a charge of −2 the defect can capture a hole from the valence-band top, which frees 3.29 eV. The atoms then move, by 0.9 amu^½ Å in mass-weighted distance, and give 0.73 eV to phonons, so the emission peaks at 2.56 eV. Of that relaxation, 0.24 eV is the correction for the cell's size, mostly for the ions' polarisation beyond it. The motion and its forces are only those within the cell. By the forces that set off that motion, the phonons' mean energy is 101 meV, and so the Huang–Rhys factor is 7.2. That makes the band 0.64 eV wide at half its height in the cold, and 0.65 eV at 300 K. The two states' parabolas cross 2.2 eV up, which is the classical barrier to capture without light. Any error in HSE06's gap passes into these energies. Stiff modes rule the phonons' mean energy, so the Huang–Rhys factor is a lower bound. This isn't the light of a transition within Mn's own d or f shells, which wasn't calculated. The hole is taken from its band's edge, though by this method it first traps itself in this crystal, by 0.16 eV, which would lower the zero-phonon line by as much. In our tests of an earlier version of this method in GaN, emission peaks were 0.15 to 0.9 eV too low, or 4 to 26% of its gap.", "Where Mn has a partly filled d or f shell, its levels are less sure, since r²SCAN misplaces such a shell. At a charge of +3 a state with two unpaired electrons lay lowest in PBEsol, but had some of its charge in a band. So the one that was kept, with no unpaired electrons, may be an excited state, and that charge more stable than it seems.", "No formation energy is given at a charge of +3, where the spin that lay lowest in PBEsol had some of its charge in a band, so that the one that was kept may be an excited state.", "N₂ is taken as no richer than at 1000 K and 1 bar, and all else is at 0 K. With the Fermi level less than 1.69 eV below the conduction-band bottom its energy is below zero, so it would form until it had pushed the Fermi level back.", "At a charge of +2, where it isn't stable, the last carriers may be the band's own, which only so small a cell holds near the defect. The size correction reaches 2.3 eV in the first supercell, so the energy at a charge of −3 is less sure. HSE06 often makes so wide a gap too narrow, by a few tenths of an eV or, in the widest, by over 2 eV, so levels may lie further from one edge or both than is given, and one just inside the true gap may be missed. The edges' error also passes into the formation energies of charged states, and of those with a shallow or localised carrier.", "The chemical potentials rest on energies at 0 K in r²SCAN, by our DFT code, of the elements, the host and any competing phases, each relaxed within its symmetry and searched for lower magnetic states in small cells. Those phases were picked from lists of known and predicted crystals by earlier calculations and learned potentials' estimates, so one may have been missed. Unmeasured cells that seem to be only the host with a little of the guest weren't counted."], "on HSE06": ["Our DFT code then relaxed the perfect cell and nine of the defect's structures in HSE06, on the same lattice. The perfect cell's atoms hardly moved. The valence-band top and the gap of 5.77 eV are HSE06's by our DFT code for the crystal's own cell, whose atoms were relaxed likewise, but on a k-mesh and with its symmetry kept. That hardly changed the gap.", "At each structure's end our DFT code searched for a lower electronic state, with the net spin free. The atoms were held in that search, so it can miss a state that is lower only once they have moved. At a charge of +3 the state that counts is that search's, with opposed moments and no net spin, and lies 1.14 eV below the state with no net spin from which the search began, which is part of its gain on relaxing.", "At a charge of +2 the defect was also relaxed from the structure and spin that it has in DD-RSH-CAM, which gave no clearly lower state that it holds tightly.", "With r²SCAN, VASP also relaxed the states that are stable or nearly so in a larger supercell, of 168 atoms whose images lie 13.2 Å apart, and corrected them likewise. That changed their energies by 0.00 eV at +1, −0.01 eV at 0, −0.01 eV at −1 and −0.01 eV at −2. HSE06 wasn't run in that cell, and its energies at those charges are given the same changes. Any other charge takes the change of the nearest one that was repeated.", "As the Fermi level rises through the gap, the defect's charge goes from +1 to 0, then −1, then −2. (+1/0) lies 0.62 eV above the valence-band top and 5.14 eV below the conduction-band bottom. (0/−1) lies 1.50 eV above the valence-band top and 4.27 eV below the conduction-band bottom. (−1/−2) lies 2.89 eV above the valence-band top and 2.88 eV below the conduction-band bottom.", "Counting from the valence-band top, the study from r²SCAN's energies, in the same gap, has (+1/0) at 1.16 eV; (0/−1) at 2.05 eV; (−1/−2) at 3.29 eV.", "At a charge of +1, with two unpaired electrons and 87% of the atoms' spin on one Mn, it has 4 N at 1.73 to 1.78 Å, where Si had 4 N at 1.73 Å. At a charge of 0, with three unpaired electrons and 89% of the atoms' spin on one Mn, it has 4 N at 1.80 to 1.84 Å, where Si had 4 N at 1.73 Å. At a charge of −1, with four unpaired electrons and 87% of the atoms' spin on one Mn, it has 4 N at 1.84 to 1.93 Å, where Si had 4 N at 1.73 Å. At a charge of −2, with five unpaired electrons and 86% of the atoms' spin on one Mn, it has 4 N at 1.97 Å, where Si had 4 N at 1.73 Å.", "The defect's own relaxation in HSE06 gained 1.19 eV at +3, 0.18 eV at +2, 0.02 eV at +1, 0.01 eV at 0, 0.01 eV at −1, 0.00 eV at −2 and 0.01 eV at −3.", "At a charge of −2 the defect can capture a hole from the valence-band top, which frees 2.89 eV. The atoms then move, by 1.0 amu^½ Å in mass-weighted distance, and give 0.79 eV to phonons, so the emission peaks at 2.09 eV. Of that relaxation, 0.24 eV is the correction for the cell's size, mostly for the ions' polarisation beyond it. The motion and its forces are only those within the cell. By the forces that set off that motion, the phonons' mean energy is 103 meV, and so the Huang–Rhys factor is 7.7. That makes the band 0.67 eV wide at half its height in the cold, and 0.69 eV at 300 K. The two states' parabolas cross 1.4 eV up, which is the classical barrier to capture without light. Any error in HSE06's gap passes into these energies. Stiff modes rule the phonons' mean energy, so the Huang–Rhys factor is a lower bound. This isn't the light of a transition within Mn's own d or f shells, which wasn't calculated. This hybrid's light, as it's calculated here, wasn't checked against measurement.", "Where Mn has a partly filled d or f shell, its levels are less sure, since its starting structures and spins come from semilocal functionals, and a hybrid too can misplace such a shell.", "These further numbers aren't settled. Another state at a charge of +3 isn't counted, since a carrier is held only weakly or loosely, and a distortion that wasn't calculated might trap it. If it is counted, then by HSE06's own states, at +3, +2, +1, 0, −1, −2 and −3, the uncounted state at a charge of +3 misses being stable by 1.32 eV.", "HSE06 often makes so wide a gap too narrow, by a few tenths of an eV or, in the widest, by over 2 eV, so levels may lie further from one edge or both than is given, and one just inside the true gap may be missed."], "on DD-RSH-CAM": ["Our DFT code then relaxed the perfect cell and nine of the defect's structures in DD-RSH-CAM, on the same lattice. The perfect cell's atoms moved by up to 0.01 Å, which gained 0.00 eV, and the defect's structures were given the same moves beforehand. The valence-band top and the gap of 6.87 eV are DD-RSH-CAM's by our DFT code for the crystal's own cell, whose atoms were relaxed likewise, but on a k-mesh and with its symmetry kept. That hardly changed the gap. DD-RSH-CAM's share of exact exchange falls from 100% at short range to 25% at long range, which is the inverse of the crystal's electronic permittivity, and is half way between at 0.3 Å.", "At a charge of +2 the last holes include some on the host's atoms, up to 6.7 Å from the guest. Their level of 0.40 eV is hardly deeper, if at all, than that of a hole in the perfect crystal, which we estimate at 0.52 eV. So that charge isn't counted. Whether a charge more positive than +1 is stable isn't known.", "At each structure's end our DFT code searched for a lower electronic state, with the net spin free. The atoms were held in that search, so it can miss a state that is lower only once they have moved. For the states that count it found none more than 0.03 eV lower.", "At a charge of +2 the defect was also relaxed from the structure and spin that it has in HSE06, which gave the state that counts, whose gain on relaxing is from there.", "With r²SCAN, VASP also relaxed the states that are stable or nearly so in a larger supercell, of 168 atoms whose images lie 13.2 Å apart, and corrected them likewise. That changed their energies by 0.00 eV at +1, −0.01 eV at 0, −0.01 eV at −1 and −0.01 eV at −2. DD-RSH-CAM wasn't run in that cell, and its energies at those charges are given the same changes. Any other charge takes the change of the nearest one that was repeated.", "As the Fermi level rises through the gap, the defect's charge seems to go from +3 to +2, then +1, then 0, then −1, then −2. (+3/+2) isn't settled, and came out 0.21 eV above the valence-band top and 6.66 eV below the conduction-band bottom. (+2/+1) isn't settled, and came out 0.40 eV above the valence-band top and 6.47 eV below the conduction-band bottom. (+1/0) lies 0.72 eV above the valence-band top and 6.15 eV below the conduction-band bottom. (0/−1) lies 1.32 eV above the valence-band top and 5.56 eV below the conduction-band bottom. (−1/−2) lies 3.01 eV above the valence-band top and 3.86 eV below the conduction-band bottom.", "Counting from the valence-band top, the study from r²SCAN's energies, in HSE06's gap of 5.8 eV, has (+1/0) at 1.16 eV; (0/−1) at 2.05 eV; (−1/−2) at 3.29 eV. That puts (+1/0) 4.61 eV, (0/−1) 3.72 eV and (−1/−2) 2.48 eV below HSE06's conduction-band bottom.", "At a charge of +3, with two unpaired electrons and 50% of the atoms' spin on one Mn, it has 4 N at 1.80 to 1.85 Å, where Si had 4 N at 1.73 Å. At a charge of +2, with one unpaired electron and 58% of the atoms' spin on one Mn, it has 4 N at 1.81 to 1.84 Å, where Si had 4 N at 1.73 Å. At a charge of +1, with two unpaired electrons and 71% of the atoms' spin on one Mn, it has 4 N at 1.81 to 1.84 Å, where Si had 4 N at 1.73 Å. At a charge of 0, with three unpaired electrons and 90% of the atoms' spin on one Mn, it has 4 N at 1.81 to 1.85 Å, where Si had 4 N at 1.73 Å. At a charge of −1, with four unpaired electrons and 91% of the atoms' spin on one Mn, it has 4 N at 1.85 to 1.94 Å, where Si had 4 N at 1.73 Å.", "The defect's own relaxation in DD-RSH-CAM gained 1.22 eV at +3, 0.30 eV at +2, 0.25 eV at +1, 0.01 eV at 0, 0.02 eV at −1, 0.03 eV at −2 and 0.08 eV at −3.", "At a charge of −1 the defect can capture an electron from the conduction-band bottom, which frees 3.86 eV. The atoms then move, by 1.0 amu^½ Å in mass-weighted distance, and give 0.90 eV to phonons, so the emission peaks at 2.96 eV. Of that relaxation, 0.24 eV is the correction for the cell's size, mostly for the ions' polarisation beyond it. The motion and its forces are only those within the cell. By the forces that set off that motion, the phonons' mean energy is 111 meV, and so the Huang–Rhys factor is 8.1. That makes the band 0.74 eV wide at half its height in the cold, and 0.75 eV at 300 K. The two states' parabolas cross 2.4 eV up, which is the classical barrier to capture without light. Any error in DD-RSH-CAM's gap passes into these energies. Stiff modes rule the phonons' mean energy, so the Huang–Rhys factor is a lower bound. This isn't the light of a transition within Mn's own d or f shells, which wasn't calculated. This hybrid's light, as it's calculated here, wasn't checked against measurement.", "Where Mn has a partly filled d or f shell, its levels are less sure, since its starting structures and spins come from semilocal functionals, and a hybrid too can misplace such a shell. That near the valence-band top, and at so high a charge, (+3/+2) may not lie in the gap at all, given the error of the correction for the cell's size.", "The search can miss holes that are trapped on separate anions, and the hybrid was given a further start for them only where its notes say so, on one choice of atoms. So a state with several holes may lie lower than any here, by some tenths of an eV or more, which would move or add levels on the valence band's side."]}, "run_times": ["HSE06 single point, with a search for lower states, in our DFT code (84 atoms): 217 s on 8 vCPUs (AMD EPYC).", "HSE06 relaxation, with a search for lower states, in our DFT code, 2 runs (84 atoms): 79 to 944 s each on 8 vCPUs (AMD EPYC, Intel Xeon).", "HSE06 band edges of the host in our DFT code (14 atoms): 9 s on 16 vCPUs (AMD EPYC).", "HSE06 relaxation of the host's own cell in our DFT code (14 atoms): 15 s on 8 vCPUs (AMD EPYC).", "HSE06 band edges of the host in our DFT code (14 atoms): 36 s on 8 vCPUs (Intel Xeon).", "HSE06 relaxation, with a search for lower states, in our DFT code, 6 runs (84 atoms): 24 to 42 s each on one H200.", "HSE06 relaxation, with a search for lower states, in our DFT code, 2 runs (84 atoms): 21 to 35 s each on one H100.", "DD-RSH-CAM single point, with a search for lower states, in our DFT code (84 atoms): 264 s on 8 vCPUs (AMD EPYC).", "DD-RSH-CAM relaxation, with a search for lower states, in our DFT code, 2 runs (84 atoms): 142 to 683 s each on 8 vCPUs (AMD EPYC).", "DD-RSH-CAM band edges of the host in our DFT code (14 atoms): 12 s on 16 vCPUs (AMD EPYC).", "DD-RSH-CAM relaxation of the host's own cell in our DFT code (14 atoms): 55 s on 8 vCPUs (Intel Xeon).", "DD-RSH-CAM band edges of the host in our DFT code (14 atoms): 49 s on 8 vCPUs (Intel Xeon).", "DD-RSH-CAM relaxation, with a search for lower states, in our DFT code, 8 runs (84 atoms): 33 to 81 s each on one H200.", "HSE06 single point, with a search for lower states, in our DFT code (84 atoms): 14 s on one H200.", "DD-RSH-CAM single point, with a search for lower states, in our DFT code (84 atoms): 21 s on one H200.", "HSE06 single point of a reference in our DFT code, 2 runs (2 to 29 atoms): 13 to 1,140 s each on 8 vCPUs (AMD EPYC).", "r²SCAN single point, with a search for lower states, in our DFT code, 5 runs (84 atoms): 31 to 107 s each on 8 vCPUs (AMD EPYC, Intel Xeon).", "r²SCAN single point of a reference in our DFT code, 2 runs (2 to 29 atoms): 3 to 81 s each on 8 vCPUs (AMD EPYC)."]}